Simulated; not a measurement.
{"film": "amorphous In–Zn oxide (In:Zn = 1:1)", "defect": "one added O", "series": "Added O atoms in amorphous In–Zn oxide (In:Zn = 1:1), from site to site", "method": "Plane-wave PAW DFT in our DFT code, at the one k-point (¼, ¼, ¼) and at the film's own fixed lattice. r²SCAN found the structures, with the middle of a smooth cutoff at 330 eV in the searches and then at 540 eV. HSE06, DD-PBE0 and HISS are single points at those structures, at 510 eV. DD-PBE0 has 1/ε∞ = 0.248 of exact exchange, by the film's calculated ε∞, and HISS is a double range-separated hybrid. An even number of electrons was relaxed without spin, and then tested for a lower magnetic state in r²SCAN, but in the hybrids only at a peroxide's saddles with a narrow gap. \"HSE06, relaxed\" is no single point, but has each structure converged again in HSE06. At each charge DFT relaxed starting structures about the site. Where a first round of those gave a form of the wanted sort, with an even number of electrons, a learned potential proposed more. The lowest form of that sort was taken, which needn't be the lowest in the cell. Where hops were searched, it then settled, step by step, into any lower minimum that it reaches with its charge kept, either over less than 0.2 eV or, if that minimum is no hop away, by a way no higher than its lowest hop. The film wasn't annealed about it. At −2 the added O is an oxide ion like the rest, and is taken to be the one that is left over when all O are matched to the perfect film's sites by the least movement. At 0 two O are bonded, as a peroxide. The first starts lay within about 3.5 Å of the chosen O, and were followed wherever they relaxed to. The charge −1, which has one hole within 4.2 Å of the added O, was searched from their forms. A single hole counts as trapped if two atoms have at least 0.45 of its spin in r²SCAN, by Hirshfeld's moments. r²SCAN tends to spread a hole, and to distort the film too little about it. It may find none where a hybrid would, and the hybrids' single points may bind one too weakly. That, or a missed form, would make the correlation energy U too low. So a hole was also relaxed in HSE06 directly, with the metals pushed back from one O near the defect, and the spin set there. It began from r²SCAN's lowest minimum, or from the form with no hole, and r²SCAN's starts may include its result. In \"HSE06, relaxed\", levels and comparisons between sites take the lower of the two forms, unless that hole went over 4.2 Å away. Where it's over 0.1 eV the lower, those comparisons leave out the other methods' values that involve this charge, as a film's means always do. They leave out those values in every method where HSE06's hole didn't stay at the defect, and r²SCAN's lies over 0.2 eV above one that spread or went elsewhere. A formation energy has the Fermi level at the same method's conduction edge, counts O from ½O₂ at rest, and has Kumagai and Oba's correction for a charge's images. A level (q/q′) is the Fermi level at which those charges' lowest forms tie. Unless they say otherwise, levels are counted from the same method's conduction edge in the perfect cell, with its atoms at rest, so a positive one is in the band. The valence edge is that cell's highest filled level, and a level under it means that the holes would rather be in the band. Two charges' forms may lie at different places, and what is calculated from both then includes the energy of that move. The edges are from a 2×2×2 mesh through Γ. Electrons that spread over more than a quarter of the atoms are the band's, and give no value. Atoms' charges and spins, lengths and harmonic wavenumbers are r²SCAN's, the last with all but the defect's own atoms held. A free energy adds the ideal gases, those atoms' modes and an O₂'s spin states, less the chosen O's three modes for each O of the film that those atoms include or replace, and no other change in the film's vibrations or edges. To see whether the glass itself had relaxed, each of r²SCAN's forms was undone and relaxed, which can miss a gain. A form one hop away wasn't, and may include one. It's the end of a hop that was recorded, and others may end lower. In, Ga and Zn count as bonded to O, F or N within 2.65, 2.35 and 2.5 Å, and to Cl within 0.35 more. Two anions are bonded within 2.1 Å, or 2.3 with Cl. A metal's count of O leaves out an added O₂. Its bond to O is broken or made if it passes that length by 0.15 Å on both sides. Coordinates are in Å from the middle of the defect's anions, or from the O that has most of a lone hole, as are a form's distances to the chosen site and to other forms. The film's change leaves out any atom that is added or taken out, with its bonds.", "film's_making": "The film is modelled by 7 cubic, periodic and stoichiometric cells of 162 atoms, with no surface and no hydrogen of their own. A learned potential cooled each from a melt, at 10 K/ps from 1,900 to 700 K, at no pressure. 5 more of this film's cells were dropped for beginning to crystallise. r²SCAN relaxed the cells to zero pressure, though a cube keeps a shear stress of about 1 GPa, and aged them: it put a vacancy (neutral, and +2) or a proton at each O, or a hydride beside each metal atom, relaxed, undid that and relaxed again, and kept any form that was over 0.04 eV lower with no O–O or metal–metal bond. A wider search can still find lower ones. A sputtered or ALD film isn't made so, and its structure may differ.", "known_errors": "At 30 sites of ten such defects in three compositions, r²SCAN's search was repeated with up to twice the starts and other random shakes. Of their 55 forms, 51 kept their energy within 0.05 eV. The other four differed by 0.3 to 0.5 eV (20 to 35% of r²SCAN's mean gap), two each way, so a search can miss a lower form. In cells four times as large, relaxed again in r²SCAN at the lower cutoff and with no new search, 55 formation energies moved by 0.13 eV, and 39 levels by 0.12 (root mean squares; both about 9% of that gap). Those of charged added O, of two holes and of two trapped electrons moved by up to 0.5. At the same structures, 16 r²SCAN levels differed in VASP by 0.04 eV, and 47 formation energies by 0.08 (root mean squares; 3 and 6% of that gap). From each method's conduction edge, 27 two-electron levels of added O, and of N, F or Cl in an O's place, lay on average 0.60 eV higher in r²SCAN than in the RPA with G₀W₀'s edge, and 0.42 higher in HSE06 (20 and 14% of G₀W₀'s gap). DD-PBE0's and HISS's differed from the RPA's by 2 and 4% of it (root mean squares).", "lab_check": "No energy or level of this defect in an amorphous film was compared with a measurement, so those and their trends with composition are unchecked. We found no sound measured energy of a peroxide of In, Ga or Zn. In crystals, the enthalpies of making Li₂O₂, SrO₂ and BaO₂ from their metals' oxides and O₂ were compared with measured ones, at 298 K and with r²SCAN's harmonic modes. HSE06's were too high by 0.29 eV for each added O (a root mean square; 49% of their size), which misses our bar of 0.2 eV, DD-PBE0's by 49%, HISS's by 41% and r²SCAN's by 27%. HSE06's changes between metals were off by 17% of the measured changes, within our bar of 50%. HSE06's gap of amorphous InGaZnO₄ is 21% under measured ones, and DD-PBE0's and HISS's are 8 to 9% over.", "cell": {"atoms": "In36 Zn36 O90", "side_Å": 12.77, "film's_density_g/cm³": 6.32}, "site": "cell 2, site 93, an O that was chosen at random, apart from its cell's others", "cell's_gap_eV": {"r²SCAN": 0.89, "HSE06": 2.0, "DD-PBE0": 2.66, "HISS": 2.88, "HSE06, relaxed": 2.04}, "calculated_static_permittivity_in_the_correction": 14.6, "charges": [{"charge": "0", "starting_structures": "48", "it_is": "a peroxide ion", "bonds": ["O–O at 1.483 Å"], "its_anions": [{"atom": "O", "its_metals_(and_how_many_O_each_has)": "Zn at 2.01 Å (4 O), Zn at 2.09 Å (4 O), In at 2.22 Å (6 O)", "Bader_charge_e": -0.74}, {"atom": "O", "its_metals_(and_how_many_O_each_has)": "In at 2.15 Å (6 O), In at 2.46 Å (5 O)", "Bader_charge_e": -0.69}], "from_the_chosen_site_Å": 3.19, "film's_change": {"furthest_move": "In by 0.51 Å", "move_over_0.5_Å": "1 In", "bonds_broken": "2 In–O and 1 Zn–O"}, "atoms_within_3.5_Å_xyz": "O -0.67 0.32 0.00; O 0.67 -0.32 0.00; Zn -1.43 -0.59 -1.61; Zn -1.78 0.37 1.77; In 2.47 0.81 -0.26; In -0.75 2.39 -0.81; O -0.71 -2.38 -1.03; In 1.37 -2.44 -1.02; O 1.36 2.30 -1.37; O -0.84 1.01 -2.70; O -0.59 2.90 1.26; O 2.32 1.28 1.82; O -0.45 0.54 3.16; O -2.61 -1.31 1.41; O 3.00 -1.25 -0.43; In -1.28 -2.84 1.12; Zn 0.61 2.07 2.57", "its_own_atoms'_wavenumbers_cm⁻¹": [855, 484, 447, 384, 261, 187], "formation_energy_eV": {"r²SCAN": 0.73, "HSE06": 0.83, "DD-PBE0": 0.82, "HISS": 0.56, "HSE06, relaxed": 0.83}, "to_add_for_a_free_energy_eV": {"against": "0.2 bar of O₂"}}, {"charge": "−1", "starting_structures": "9, of which 9 spread the hole over many atoms", "no_form_in_r²SCAN": "r²SCAN found none here.", "the_hole_as_it_relaxed_in_HSE06_directly,_with_that_method's_lengths_and_spins": {"its_anions": [{"atom": "O", "its_metals_(and_how_many_O_each_has)": "Zn at 2.18 Å (5 O), In at 2.18 Å (6 O), In at 2.28 Å (5 O), In at 2.34 Å (5 O)", "spin": 0.68}], "atoms_with_at_least_0.1_of_the_hole's_spin": [{"atom": "O", "its_metals_(and_how_many_O_each_has)": "Zn at 2.18 Å (5 O), In at 2.18 Å (6 O), In at 2.28 Å (5 O), In at 2.34 Å (5 O)", "spin": 0.68, "is_the_defect's_own_atom": true}, {"atom": "O", "its_metals_(and_how_many_O_each_has)": "Zn at 1.94 Å (4 O), In at 2.09 Å (6 O), Zn at 2.10 Å (5 O), In at 2.31 Å (6 O)", "spin": 0.11, "from_the_first_Å": 2.58, "is_the_defect's_own_atom": false}], "from_the_chosen_site_Å": 4.91, "from_the_other_charges'_forms_Å": {"0": 2.2, "−2": 0.1}, "film's_change": {"furthest_move": "O by 0.36 Å", "bonds_broken": "1 In–O"}, "formation_energy_eV": {"HSE06, relaxed": 0.48}}}, {"charge": "−2", "starting_structures": "39", "it_is": "an oxide ion", "its_anions": [{"atom": "O", "its_metals_(and_how_many_O_each_has)": "Zn at 2.01 Å (5 O), In at 2.14 Å (6 O), In at 2.18 Å (5 O), In at 2.22 Å (5 O)", "Bader_charge_e": -1.3}], "from_the_chosen_site_Å": 4.82, "film's_change": {"furthest_move": "In by 0.41 Å", "bonds_broken": "2 In–O"}, "atoms_within_3.5_Å_xyz": "O 0.00 0.00 0.00; Zn -1.96 0.05 0.43; In 0.25 1.66 -1.33; In 0.56 -1.97 0.74; In 0.79 1.06 1.78; O 1.96 -0.64 1.68; O -1.52 -1.92 1.10; O -1.37 1.08 2.09; O -1.74 1.94 -0.80; O 2.39 0.98 -1.04; O 0.54 2.86 0.63; O 0.24 0.27 -2.98; O 1.29 -2.55 -1.14; In 2.04 -0.81 -2.38", "its_own_atoms'_wavenumbers_cm⁻¹": [546, 446, 370], "formation_energy_eV": {"r²SCAN": -0.55, "HSE06": -0.75, "DD-PBE0": -1.34, "HISS": -1.86, "HSE06, relaxed": -0.81}, "of_which_the_images'_correction_in_r²SCAN_eV": 0.37, "to_add_for_a_free_energy_eV": {"against": "0.2 bar of O₂", "100 °C": 0.39, "250 °C": 0.54}}], "between_the_charges'_forms_in_r²SCAN_Å": {"0 and −2": 2.2}, "levels_from_the_conduction_edge_eV": {"(0/−2)": {"r²SCAN": -0.64, "HSE06": -0.79, "DD-PBE0": -1.08, "HISS": -1.21, "HSE06, relaxed": -0.82}, "(0/−1)": {"HSE06, relaxed": -0.35}, "(−1/−2)": {"HSE06, relaxed": -1.29}}, "those_levels_over_the_valence_edge_eV": {"(0/−2)": {"r²SCAN": 0.25, "HSE06": 1.21, "DD-PBE0": 1.58, "HISS": 1.67, "HSE06, relaxed": 1.23}, "(0/−1)": {"HSE06, relaxed": 1.7}, "(−1/−2)": {"HSE06, relaxed": 0.75}}, "correlation_energy_U,_the_second_electron's_level_less_the_first's_eV": {"HSE06, relaxed": -0.94}, "stablest_of_these_charges_at_the_conduction_edge,_before_any_hop": {"r²SCAN": "−2", "HSE06": "−2", "DD-PBE0": "−2", "HISS": "−2", "HSE06, relaxed": "−2"}, "those_methods_agree_on_it": true, "note_on_the_runs": "A run of rough relaxations has up to four, with the time of all and the steps of the longest.", "run_times": ["rough r²SCAN relaxations of a search, in our DFT code, 35 runs (162 to 163 atoms): 130 to 1,732 s each on 4 vCPUs (AMD EPYC, Intel Xeon).", "relaxations with a learned potential, and not DFT, 2 runs (163 atoms): 7 to 8 s each on one shared H100.", "r²SCAN relaxation and single point, in our DFT code, 3 runs (162 to 163 atoms): 249 to 312 s each on 8 vCPUs (AMD EPYC, AMD EPYC 9755).", "single points in HSE06, DD-PBE0, HISS, with the search for lower states, in our DFT code, 2 runs (163 atoms): 36 s each on one H100.", "HSE06 relaxation and single point, in our DFT code, 3 runs (163 atoms): 21 to 70 s each on one H100.", "r²SCAN force constants by finite differences, in our DFT code, 3 runs (162 to 163 atoms): 233 to 777 s each on 8 vCPUs (AMD EPYC, AMD EPYC 9755).", "the molecule O₂ in each method, in our DFT code (2 atoms): 44 s on one H200.", "rough r²SCAN relaxations of a search, in our DFT code (162 atoms): 50 s on 8 vCPUs (AMD EPYC).", "single points in HSE06, DD-PBE0, HISS, with the search for lower states, in our DFT code (162 atoms): 70 s on one H200.", "HSE06 relaxation and single point, in our DFT code (162 atoms): 29 s on one H200.", "single points in r²SCAN, HSE06, DD-PBE0, HISS, with the search for lower states, in our DFT code (162 atoms): 122 s on one H200.", "single points in HSE06, with the search for lower states, in our DFT code (162 atoms): 38 s on one H200."]}